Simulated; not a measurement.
{"formula": "Sr2HgO2At2", "space_group": "C2/m", "property": "electric field gradients and quadrupole couplings", "method": {"name": "r²SCAN+rVV10", "program": "dft", "known_error": "These runs use's own PAW data, which differ from the ground state's."}, "notes": ["The gradients are for atoms at rest. Vzz is the tensor's principal value of largest size. A coupling is the size of eQVzz/h, for the isotope's tabulated quadrupole moment Q (Stone, IAEA, INDC(NDS)-0833, 2021).", "Spin–orbit coupling is left out, which can move the gradients at and beside Hg and At. In our tests it moved some heavy elements' by next to nothing, and Bi's in Bi₂Se₃ by over half.", "We haven't compared a gradient at Hg and At with measurement, so the known error doesn't cover it.", "The remaining notes are on the crystal's structure and ground state.", "Nearly all the compounds of At from which the hull is built are copies of like elements' compounds, so a missing competing phase is likelier than usual.", "Spin–orbit coupling, left out unless a result names it, is strong in At. In our r²SCAN tests it raised four astatides' formation energies by 0.2 eV per At atom, lowered KAtF₄'s by as much, and narrowed the astatides' gaps by up to 0.9 eV.", "The gap in r²SCAN+rVV10 is typically 20 to 30% too narrow, by our tests.", "With spin–orbit coupling a gap in r²SCAN+rVV10 is usually too narrow, so it needn't be nearer the real one than the gap without."], "caution": "Some of these results are doubtful; see the notes after them.", "structure": {"cell": {"a": 12.215, "b": 4.249, "c": 8.741, "beta": 123.48}, "sites": [["Sr", "4i", 0.2023, 0, 0.7942], ["Hg", "2a", 0, 0, 0], ["O", "4i", 0.1871, 0, 0.0644], ["At", "4i", 0.4221, 0, 0.6396]], "relaxed_in": "r²SCAN+rVV10", "starting_structure": "a guess, made by putting other elements into another crystal's structure, with its cell estimated from like compounds, by learned potentials and a fit to DFT's volumes"}, "values": {"sites": {"Sr": {"Vzz_1e21_V_per_m2": -6.91, "asymmetry": 0.92, "isotope": "87Sr", "quadrupole_coupling_size_MHz": 50.9, "highest_NQR_line_MHz": 7.88}, "Hg": {"Vzz_1e21_V_per_m2": -62.2, "asymmetry": 0.15, "Vzz_axis": "towards a neighbouring O", "isotope": "201Hg", "quadrupole_coupling_size_MHz": 582, "highest_NQR_line_MHz": 292}, "O": {"Vzz_1e21_V_per_m2": 12.3, "asymmetry": 0.02, "isotope": "17O", "quadrupole_coupling_size_MHz": 7.64, "highest_NQR_line_MHz": 2.29}, "At": {"Vzz_1e21_V_per_m2": 16.6, "asymmetry": 0.04}}}, "ground_state": {"method": "r²SCAN+rVV10", "program": "dft", "energy_above_hull_meV_per_atom": 0, "magnetic_order": "none"}, "notes_on_the_results": {"notes": ["Where the asymmetry is near 1, Vzz's sign and axis say little."]}, "run_times": {"this_property": ["r²SCAN+rVV10 single point with electric field gradients (7 atoms, 200 k-points): 20 s on 4 vCPUs (Intel Xeon)."]}}